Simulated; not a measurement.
{"formula": "GdCdTiSbO7", "space_group": "Imma", "property": "band gap", "method": {"name": "HSE06, without phonons or spin–orbit coupling, but for the values that name the coupling", "program": "dft", "known_error": "In our tests on 35 oxides of early transition metals to which it gave over 4 eV, HSE06's gap was always wider than the measured one, mostly an edge of absorption, by 1.0 eV on average."}, "notes": ["That is with the moments along c, and is only an estimate, since a magnet's band edges may be other states in the two methods.", "Coordinates of k are in the reciprocal axes of the conventional cell.", "The remaining notes are on the crystal's structure and ground state.", "r²SCAN can choose the wrong magnetic order, or give one to a crystal that really has none."], "structure": {"cell": {"a": 7.156, "b": 7.381, "c": 10.197}, "sites": [["Gd", "4a", 0, 0, 0], ["Cd", "4c", 0.25, 0.25, 0.25], ["Ti", "4d", 0.25, 0.25, 0.75], ["Sb", "4b", 0, 0, 0.5], ["O", "4e", 0, 0.25, 0.1266], ["O", "4e", 0, 0.25, 0.4222], ["O", "4e", 0, 0.25, 0.8234], ["O", "16j", 0.203, 0.0567, 0.6223]], "relaxed_in": "r²SCAN", "starting_structure": "a calculated one from the Materials Project"}, "values": {"band_gap_eV": 4.48, "gap_type": "indirect", "valence_top_at": "zone-boundary point k = (0, 0.5, 0.5)", "conduction_bottom_at": "Γ", "least_direct_gap_eV": 4.65, "least_direct_gap_at": "zone-boundary point k = (0, 0.5, 0.5)", "band_gap_with_spin_orbit_eV": 4.47}, "ground_state": {"method": "r²SCAN", "program": "dft", "energy_above_hull_meV_per_atom": 0, "band_gap_eV": 3.3, "band_gap_with_spin_orbit_eV": 3.29, "magnetic_order": "antiferromagnetic"}, "notes_on_the_results": {"notes": ["The gap with spin–orbit coupling is HSE06's, less the 0.01 eV that the coupling takes from the gap in r²SCAN on this structure."]}, "run_times": {"this_property": ["HSE06 single point with band energies (22 atoms, 3×3×3 k-mesh, bands at 5 k-points, spin-polarised): 28 s on 16 vCPUs (AMD EPYC)."]}}